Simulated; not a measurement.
{"formula": "PdZr6N4", "space_group": "Cmcm", "property": "Bader charges", "method": {"name": "r²SCAN, with Bader's analysis of the density", "program": "our DFT code", "known_error": "In our tests on over 100 crystals, our DFT code's and VASP's mean charges of an element differed by 0.01 e in the median, and by about 0.3 e at most, in perchlorates, where our DFT code's match a calculation with all the electrons."}, "notes": ["Sites are numbered by element in the order of the structure's list, and are given only where an element's atoms differ by 0.05 e or more.", "A Bader charge is not an oxidation state: in a salt it's usually smaller, and in an alloy it also counts how the atoms share the space.", "Our own script averages the atoms' charges, and gives any maximum of the density on a bond between two like atoms of a non-metal or metalloid to those atoms.", "Electrons between the atoms, as in an electride, count as an atom's unless the density has a maximum there."], "values": {"mean_charges_e": {"Pd": -2.19, "Zr": 1.68, "N": -1.97}, "charges_of_unlike_sites_e": {"Zr1": 1.87, "Zr2": 1.16, "Zr3": 1.86, "Zr4": 1.66}, "mean_basin_volumes_Å3": {"Pd": 25.9, "Zr": 13.4, "N": 12.9}}, "structure": {"cell": {"a": 3.3, "b": 11.083, "c": 17.285}, "sites": [["Pd", "4c", 0, 0.1584, 0.25], ["Zr", "4a", 0, 0, 0], ["Zr", "4c", 0, 0.8495, 0.25], ["Zr", "8f", 0, 0.2766, 0.0786], ["Zr", "8f", 0, 0.4628, 0.6498], ["N", "8f", 0, 0.0947, 0.6204], ["N", "8f", 0, 0.3628, 0.5389]], "relaxed_in": "r²SCAN", "starting_structure": "a calculated one from the Alexandria database"}, "ground_state": {"method": "r²SCAN", "program": "our DFT code", "energy_above_hull_meV_per_atom": 21, "magnetic_order": "none"}, "run_times": {"this_property": ["Our DFT code, r²SCAN single point with Bader charges (22 atoms, 300 k-points): 48 s on 16 vCPUs (Intel Xeon)."]}}